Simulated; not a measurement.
{"material": "rutile TiO₂ with 2 La for Ti and 1 O vacancy in 8 formula units, in the lowest arrangement found, as a (110) film at −2% biaxial strain", "wanted": "its permittivity, soft modes and gap, as a capacitor's dielectric", "series": ["rutile TiO₂ with 2 M for Ti and 1 O vacancy in 8 formula units, in the lowest arrangement found, as a (110) film at −2% biaxial strain: M changes", "rutile TiO₂ with 2 La for Ti and 1 O vacancy in 8 formula units, in the lowest arrangement found, as a (hkl) film at −2% biaxial strain: the film's plane changes", "rutile TiO₂ with 2 La for Ti and 1 O vacancy in 8 formula units, in the lowest arrangement found, as a (110) film under biaxial strain: the strain changes"], "method": "Plane-wave PAW DFT in VASP 6.6.1 (a patched build, r10), at 0 K and without spin, in a neutral periodic cell, Ti₆La₂O₁₅. It has a cutoff of 600 eV, mostly the GW potentials, a correction for Pulay stress, and 16 k-points, moved a quarter of a step off Γ. The learned potential PET-MAD relaxed all 16 distinct arrangements of the added and missing atoms, and the film keeps the stress-free cell's. It then searched for distortions from 33 shaken starts, and PBEsol relaxed its lowest minimum. The arrangements had two searches, of which the second and longer favoured symmetric ones, and replaced the first only if PBEsol put it 3 meV per formula unit lower. Each functional relaxed the atoms and the lattice itself, and went on downhill wherever a vibration at Γ was unstable, alone or with a strain, whose stiffness was taken from the learned potential. So only distortions with this cell's period were tried. The film is a bulk cell with no surfaces, which can stretch and shear out of its plane. Its strain is counted from the stress-free cell's lattice in the same functional, with the shear that its dopants' order gives it, and is positive in tension. Force constants are by central differences: along all 66 directions in PBEsol, and along the soft and polar ones (22 in r²SCAN+rVV10 and 18 in the LDA) in the others, with PBEsol's between the rest. Optical permittivities and Born charges are by perturbation theory, which VASP doesn't have for meta-GGAs. So each permittivity that is labelled r²SCAN+rVV10 has that functional's structure and forces, but PBEsol's optical part and Born charges on that structure. For fields of 1 MV/cm, the atoms are relaxed at fixed strain under the field's forces on their zero-field Born charges, with the symmetry that the field leaves. Gaps are on a finer mesh through Γ. A hybrid's is for the r²SCAN+rVV10 structure, as PBEsol's gap there plus the hybrid's change from it on a coarse mesh. The dielectric-dependent hybrid is PBE0 with its share of exact exchange set to 1 over PBEsol's mean optical permittivity there.", "definitions": "Permittivities are relative and at fixed strain, for one domain with classical ions at 0 K, and have no part from moving walls, hopping defects or carriers. a, b and c are the conventional axes of the ideal rutile structure, as this cell deforms them. Where it shears them, values along a, b and c are along the three perpendicular directions that lie nearest to them. A mean is a third of the trace. A numerical range is for every force constant being 0.1 eV/Å² stiffer or softer, and a permittivity is given as over a value where a direction that carries a dipole is too flat to resolve. The permittivity between two fields is the change in electric displacement over the change in field, each applied to the relaxed cell. An axis's soft mode is the lowest transverse vibration that gives at least a tenth of the ions' permittivity along it, or else the one that gives most. Where several give about a tenth, a slight change in the forces can change which that is. Even with no strain, a film's plane can split equal vibrations, and so their share. A negative frequency is an imaginary one. A polar distortion is one that allows a polarisation which the ions on their ideal sites wouldn't, and may be only a dopant's off-centring. Shifts are from the nearest ideal sites, less the anions' mean shift. Their polarisation has no part from the electrons, and includes that of the atoms that move around a dopant or vacancy, which isn't ferroelectricity. Space groups hold within 0.012 Å, and coordinations are Hoppe's effective ones. A cell's framework is the bonds of the cations on Ti's sites, up to 1.3 times each one's mean length. The cell counts as its phase while it keeps most of the ideal framework's bonds, gains few others, and keeps roughly its shape, so it may be tilted, distorted, or rebuilt around a dopant.", "known_errors": ["Against measurements, where the first method is judged by marks that were set beforehand. In these checks alone, a cell with any polar distortion counts as having a 1/ε of 0, since none of the measured crystals is ferroelectric.", "1/ε of rutile, anatase, SnO₂ and GeO₂ at room temperature, in r²SCAN+rVV10, PBEsol and the LDA: 7 values are off by a mean 27%, 31% and 21%, or with signs −23%, −31% and −19% (mark 20%). That misses.", "1/ε of rutile, titanates and BaZrO₃ under 50 K, in r²SCAN+rVV10, PBEsol and the LDA: 6 values are off by a mean 32%, 49% and 31%, or with signs −27%, −49% and −2.7% (mark 20%). That misses.", "1/ε between undoped oxides or their axes, in r²SCAN+rVV10, PBEsol and the LDA: 20 changes are off by 23%, 24% and 26% of their mean size (mark 50%); the sign is right in 20, 20 and 20 of 20 (mark 80%). That passes. Scored again afterwards, with each polar cell's own permittivity: 20 changes are off by 24%, 26% and 26% of their mean size; the sign is right in 20, 19 and 20 of 20.", "1/ε with doping or alloying, in rutile, perovskites and MgO, where Al in rutile has only a sign, in r²SCAN+rVV10, PBEsol and the LDA: 7 changes are off by 132%, 122% and 136% of their mean size (mark 50%); the sign is right in 8, 5 and 7 of 10 (mark 80%). That misses. Scored again afterwards, with each polar cell's own permittivity: 7 changes are off by 62%, 72% and 63% of their mean size; the sign is right in 8, 6 and 7 of 10.", "Anatase's soft mode under strain, with no measurement on strained rutile, in r²SCAN+rVV10, PBEsol and the LDA: 3 changes are off by 113%, 121% and 62% of their mean size (mark 50%); the sign is right in 3, 3 and 3 of 3 (mark 100%). That misses.", "SrTiO₃'s permittivity between ±1 MV/cm at room temperature, from a fit that is probably extrapolated, and which of two directions in rutile a field lowers more, in r²SCAN+rVV10, PBEsol and the LDA: 1 value is off by 39%, 54% and 17%, or with signs 39%, 54% and 17% (mark 30%); the sign is right in 1, 1 and 1 of 1 (mark 100%). That misses.", "Undoped oxides' soft modes at room temperature, in r²SCAN+rVV10, PBEsol and the LDA: 11 values are off by a mean 17%, 27% and 15%, or with signs −14%, −27% and −9% (mark 15%). That misses.", "Lattice constants from rutile to RuO₂, IrO₂ and SnO₂, in r²SCAN+rVV10, PBEsol and the LDA: 6 changes are off by 10%, 17% and 16% of their mean size (mark 20%); the sign is right in 6, 6 and 6 of 6 (mark 100%). That passes.", "Undoped oxides' lattice constants at room temperature, in r²SCAN+rVV10, PBEsol and the LDA: 12 values are off by a mean 0.2%, 0.3% and 1.2%, or with signs −0.2%, −0.3% and −1.2% (mark 0.5%). That passes.", "Undoped oxides' optical permittivity, which for the first method is PBEsol's on its structure, in r²SCAN+rVV10, PBEsol and the LDA: 7 values are off by a mean 15%, 16% and 15%, or with signs 15%, 16% and 15% (mark 10%). That misses.", "Undoped oxides' gaps, mostly optical ones, in HSE06, the dielectric-dependent hybrid, r²SCAN+rVV10, PBEsol and the LDA: 18 values are off by a mean 8%, 6%, 29%, 42% and 40%, or with signs −2.6%, 3.0%, −29%, −42% and −40% (mark 10%); 11 changes are off by 38%, 20%, 38%, 48% and 43% of their mean size (mark 50%); the sign is right in 10, 11, 10, 9 and 10 of 11 (mark 80%). That passes.", "Undoped rutile TiO₂ is much too soft here. Its permittivity in r²SCAN+rVV10 is about 270 along a and 440 along c, against a measured 90 and 167 at room temperature, and 115 and 251 at 4 K (Samara and Peercy). So it probably turns polar too readily with strain or dopants. In PBEsol even the stress-free crystal distorts, by its vibration at (½, ½, ¼), which the real one doesn't.", "A ferroelectric cell's permittivity is that of one frozen domain. So a dopant or strain that makes it more polar can lower it here, and yet raise it at room temperature, by bringing the Curie point nearer. No such permittivity has a check against measurements.", "A finer k-mesh moved a soft mode's force constant by up to 0.1 eV/Å² in rutile, anatase and SrTiO₃, which is about 3% of a permittivity of 100, and 30% of one of 1,000. Equivalent axes can differ by as much. Four cases were repeated whole on finer meshes, which moved their gaps by under 1%.", "In the first 63 repeats in Quantum ESPRESSO, with other potentials, PBEsol's 1/ε differed by a median 3%. Soft crystals differed more: KTaO₃'s permittivity was about 330 here and 2,500 there, and BaO's 109 and 75.", "A doped cell is one arrangement, and not an average over them. So the arrangement, and the cell's shape, can decide the sign of a change, and of a trend with the share.", "The learned potential slightly favours polar forms. Of the first 135 cells that were searched again from another seed, two ended lower, by 1 and 4 meV per formula unit. "], "doubts": ["Some of these results are doubtful; see the notes after them."], "static_permittivity_normal_to_the_film": {"r²SCAN+rVV10": 13.6, "PBEsol": 13.9, "LDA": 13.4}, "static_permittivity_along_a_b_c": {"r²SCAN+rVV10": [20.6, 20.2, 28.7], "PBEsol": [21.5, 21.2, 31.3], "LDA": [20.3, 19.9, 30.8]}, "mean_static_permittivity": {"r²SCAN+rVV10": 23.1, "PBEsol": 24.7, "LDA": 23.7}, "principal_static_permittivities": {"r²SCAN+rVV10": [13.5, 26.9, 29.1], "PBEsol": [13.5, 28.5, 32.0], "LDA": [13.2, 26.4, 31.3]}, "optical_permittivity_along_a_b_c": {"PBEsol on the r²SCAN+rVV10 structure": [5.03, 4.97, 5.39], "PBEsol": [5.04, 5.0, 5.41], "LDA": [5.11, 5.05, 5.5]}, "normal to the film": {"static_permittivity's_numerical_range": {"r²SCAN+rVV10": [13.5, 13.8], "PBEsol": [13.7, 14.0], "LDA": [13.2, 13.6]}, "permittivity_between_fields_of_±1_MV_per_cm": {"r²SCAN+rVV10": 13.6, "PBEsol": 13.9, "LDA": 13.4}, "polarisation_gained_in_each_field_uC_per_cm2": {"r²SCAN+rVV10": [1.12, 1.11], "PBEsol": [1.15, 1.13], "LDA": [1.1, 1.09]}, "energy_stored_in_each_field_J_per_cm3": {"r²SCAN+rVV10": [0.56, 0.55], "PBEsol": [0.58, 0.56], "LDA": [0.55, 0.54]}}, "soft_mode_along_a_b_c_per_cm": {"r²SCAN+rVV10": [228, 174, 126], "PBEsol": [253, 222, 113], "LDA": [226, 226, 122]}, "its_share_of_the_ions'_permittivity": {"r²SCAN+rVV10": [0.13, 0.09, 0.25], "PBEsol": [0.09, 0.09, 0.14], "LDA": [0.08, 0.08, 0.15]}, "the_cell's_lowest_and_highest_optical_vibration_per_cm": {"PBEsol": [87, 854]}, "gap_eV": {"r²SCAN+rVV10": 3.06, "PBEsol": 2.6, "LDA": 2.62, "HSE06": 4.32, "dielectric-dependent hybrid": 4.53}, "dielectric-dependent_hybrid's_share_of_exact_exchange": 0.195, "space_group": {"r²SCAN+rVV10": "P1, with a polar distortion", "PBEsol": "P1, with a polar distortion", "LDA": "P1, with a polar distortion"}, "a_b_c_A": {"r²SCAN+rVV10": [5.125, 5.07, 3.054], "PBEsol": [5.176, 5.162, 2.982], "LDA": [5.1, 5.059, 2.999]}, "angles_deg": {"r²SCAN+rVV10": [85.4, 85.8, 75.1], "PBEsol": [86.3, 86.2, 73.8], "LDA": [85.7, 86.0, 74.6]}, "volume_per_formula_unit_A3": {"r²SCAN+rVV10": 38.16, "PBEsol": 38.13, "LDA": 37.15}, "mean_polar_shift_of_Ti_along_a_b_c_A": {"r²SCAN+rVV10": [0.023, 0.035, 0.034], "PBEsol": [0.029, 0.045, 0.008], "LDA": [0.026, 0.044, 0.014]}, "polarisation_of_the_ions'_shifts_by_formal_charges_uC_per_cm2": {"r²SCAN+rVV10": 6.3, "PBEsol": 6.7, "LDA": 6.2}, "as_a_film": {"normal_along_a_b_c": [0.7, 0.71, -0.05], "mean_stress_in_the_plane_GPa": {"r²SCAN+rVV10": -3.6, "PBEsol": -4.2, "LDA": -3.2}, "energy_over_the_stress-free_cell_meV_per_formula_unit": {"r²SCAN+rVV10": 17.9, "PBEsol": 19.3, "LDA": 14.6}}, "what_explains_them_in_r²SCAN+rVV10": {"by_element": {"Ti": {"mean_bond_A": 1.889, "shortest_bond_A": 1.721, "coordination": 4.8, "largest_shift_A": 0.84, "mean_PBEsol_born_charge_along_a_b_c_e": [4.83, 4.77, 5.54]}, "La": {"mean_bond_A": 2.39, "shortest_bond_A": 2.299, "coordination": 5.7, "largest_shift_A": 0.83, "mean_PBEsol_born_charge_along_a_b_c_e": [4.43, 4.25, 4.5]}, "O": {"largest_shift_A": 0.75, "mean_PBEsol_born_charge_along_a_b_c_e": [-2.52, -2.48, -2.82]}}, "framework's_bonds": {"ideal": 45, "lost": 4, "new": 4}, "cations_on_the_sites_beside_each_anion_vacancy": ["La Ti Ti"], "valence_edge": {"over_the_mean_potential_at_the_oxygen_cores_eV": 122.3, "elements'_shares": {"O": 0.97}}, "conduction_edge": {"over_the_mean_potential_at_the_oxygen_cores_eV": 125.36, "elements'_shares": {"Ti": 0.89, "O": 0.1}}}, "changes": {"from": "rutile TiO₂ with 2 La for Ti and 1 O vacancy in 8 formula units, in the lowest arrangement found, as a (110) film at 0% biaxial strain", "1000 over the static permittivity normal to the film": {"r²SCAN+rVV10": 1.3, "PBEsol": 0.0, "LDA": 0.2, "methods_agree_on_the_sign": "too close to tell"}, "1000 over the mean static permittivity": {"r²SCAN+rVV10": 1.1, "PBEsol": 3.7, "LDA": -1.4, "methods_agree_on_the_sign": "no"}, "the permittivity between fields of ±1 MV/cm normal to the film": {"r²SCAN+rVV10": -0.3, "PBEsol": 0.0, "LDA": 0.0, "methods_agree_on_the_sign": "too close to tell"}, "the gap, in eV": {"r²SCAN+rVV10": -0.01, "PBEsol": -0.05, "LDA": -0.03, "HSE06": 0.0, "dielectric-dependent hybrid": -0.01, "methods_agree_on_the_sign": "too close to tell"}}, "second_code": {"method": "PBEsol in Quantum ESPRESSO 7.5, with PseudoDojo's norm-conserving potentials at 100 Ry, on VASP's PBEsol structure and k-points. It has its own optical permittivity, Born charges and forces, with the ions free only along VASP's responses to fields. A negative inverse means that this structure is unstable there.", "1000_over_each_principal_static_permittivity": {"VASP": [31.3, 35.0, 74.0], "Quantum ESPRESSO": [31.6, 35.6, 74.6]}, "mean_optical_permittivity": {"VASP": 5.15, "Quantum ESPRESSO": 5.11}, "its_pressure_less_VASP's_GPa": -0.4}, "r²SCAN+rVV10_structure": {"cell_A": [[5.736, 5.685, 0.374], [4.423, -4.363, -0.017], [-5.288, -0.893, -6.278]], "fractional_positions": {"Ti": "0.4277 0.8915 0.7837; 0.1077 0.6202 0.2429; 0.8340 0.3557 0.7165; 0.1590 0.2627 0.5215; 0.6495 0.1180 0.2332; 0.5848 0.4849 0.9803", "La": "0.1106 0.9945 0.0459; 0.6274 0.7548 0.4517", "O": "0.3679 0.1820 0.7495; 0.3699 0.5679 0.7539; 0.3813 0.7502 0.5127; 0.1044 0.3523 0.3053; 0.0839 0.9366 0.3151; 0.1882 0.5851 0.0799; 0.9131 0.0964 0.7619; 0.8546 0.6580 0.7339; 0.5796 0.1802 0.4406; 0.9379 0.2782 0.5238; 0.6418 0.4095 0.2048; 0.3669 0.9953 0.9924; 0.6908 0.0064 0.9924; 0.6656 0.8012 0.1993; 0.7983 0.4683 0.9590"}}, "notes_on_the_results": {"doubts": ["From some starts the learned potential relaxed the rutile cell into another structure, which it put about 53 meV per formula unit lower, so that cell is probably only metastable.", "The rutile cell is partly rebuilt, since its framework has 4 bonds that the ideal phase lacks.", "The dopants have one of several orientations to the film, the same at every strain. In the stress-free cell, PBEsol's permittivity is 13.9 normal to this plane, and 13.9 to 33.8 over the planes that are equivalent without dopants or distortions."]}, "run_times": ["a search with the learned potential PET-MAD, 2 runs (23 atoms): 180 to 201 s each on 16 vCPUs (AMD EPYC).", "a search with the learned potential PET-MAD (23 atoms): 146 s on 32 vCPUs (Intel Xeon).", "PBEsol permittivity and Born charges by perturbation theory in Quantum ESPRESSO (23 atoms): 4,367 s on 16 vCPUs (AMD EPYC).", "PBEsol forces on displaced atoms in Quantum ESPRESSO, 3 runs (23 atoms): 948 to 1,167 s each on 16 vCPUs (AMD EPYC).", "a relaxation with the learned potential PET-MAD, 2 runs (23 atoms): 36 to 42 s each on 8 vCPUs (Intel Xeon)."]}